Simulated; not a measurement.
{"formula": "La4CoSi", "space_group": "P-1", "property": "Bader charges", "method": {"name": "r²SCAN, with Bader's analysis of the density", "program": "our DFT code", "known_error": "In our tests on over 100 crystals, our DFT code's and VASP's mean charges of an element differed by 0.01 e in the median, and by about 0.3 e at most, in perchlorates, where our DFT code's match a calculation with all the electrons."}, "notes": ["Sites are numbered by element in the order of the structure's list, and are given only where an element's atoms differ by 0.05 e or more.", "A Bader charge is not an oxidation state: in a salt it's usually smaller, and in an alloy it also counts how the atoms share the space.", "Our own script averages the atoms' charges, and gives any maximum of the density on a bond between two like atoms of a non-metal or metalloid to those atoms.", "Electrons between the atoms, as in an electride, count as an atom's unless the density has a maximum there.", "The remaining notes are on the crystal's structure and ground state.", "r²SCAN puts the magnetic metals Cr, Fe and Co too low in energy beside many of their compounds, so one that has been made can seem unstable, most of all where that element is among its competing phases."], "caution": "The crystal's structure or ground state is in some doubt; see the notes after the results.", "values": {"mean_charges_e": {"La": 0.83, "Co": -1.37, "Si": -1.94}, "charges_of_unlike_sites_e": {"La1": 0.91, "La2": 0.94, "La3": 0.62, "La4": 0.84}, "mean_basin_volumes_Å3": {"La": 29.7, "Co": 22.2, "Si": 35.2}}, "structure": {"cell": {"a": 6.418, "b": 7.665, "c": 8.375, "alpha": 112.56, "beta": 104.38, "gamma": 99.57}, "sites": [["La", "2i", 0.0576, 0.2448, 0.3691], ["La", "2i", 0.2166, 0.3183, 0.8811], ["La", "2i", 0.3366, 0.9334, 0.1054], ["La", "2i", 0.372, 0.7239, 0.4105], ["Co", "2i", 0.1589, 0.9946, 0.4449], ["Si", "2i", 0.4095, 0.6276, 0.7515]], "relaxed_in": "r²SCAN", "starting_structure": "a calculated one from the Alexandria database"}, "ground_state": {"method": "r²SCAN", "program": "our DFT code", "energy_above_hull_meV_per_atom": 62, "magnetic_order": "antiferromagnetic", "kind_of_order_is_decided_in_this_method": false}, "notes_on_the_results": {"notes": ["The remaining notes are on the crystal's structure and ground state.", "The crystal's relaxation began in space group C2/c with 12 atoms in the primitive cell, and didn't keep that symmetry.", "The magnetic order is undecided, since the lowest states are too close to rank with confidence. DFT often gives a metal weak moments that the real one lacks, so this one's may not be real."]}, "run_times": {"this_property": ["Our DFT code, r²SCAN single point with Bader charges, with its SCF unconverged (24 atoms, 144 k-points, spin-polarised): 8.1 min on 16 vCPUs (AMD EPYC).", "Our DFT code, r²SCAN single point with Bader charges (24 atoms, 144 k-points, spin-polarised): 9.1 min on 32 vCPUs (AMD EPYC).", "Together these used 7.0 vCPU-hours."]}}